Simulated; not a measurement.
{"formula": "HfNbCu", "space_group": "P4/nmm", "property": "electric field gradients and quadrupole couplings", "method": {"name": "r²SCAN", "program": "dft", "known_error": "In our tests on 74 crystals, 83 quadrupole couplings of various elements lay typically 10% from the measured ones, and within 25% four times in five, though small ones can be far off."}, "notes": ["The gradients are for atoms at rest. Vzz is the tensor's principal value of largest size. A coupling is the size of eQVzz/h, for the isotope's tabulated quadrupole moment Q (Stone, IAEA, INDC(NDS)-0833, 2021).", "Spin–orbit coupling is left out, which can move the gradients at and beside Hf. In our tests it moved some heavy elements' by next to nothing, and Bi's in Bi₂Se₃ by over half."], "caution": "Some of these results are doubtful; see the notes after them.", "structure": {"origin_choice": 2, "cell": {"a": 3.325, "c": 9.297}, "sites": [["Hf", "2c", 0.25, 0.25, 0.2266], ["Nb", "2c", 0.25, 0.25, 0.5813], ["Cu", "2c", 0.25, 0.25, 0.9327]], "relaxed_in": "r²SCAN", "starting_structure": "a calculated one from the Alexandria database"}, "values": {"sites": {"Hf": {"Vzz_1e21_V_per_m2": 4.89, "asymmetry": 0.0, "isotope": "177Hf", "quadrupole_coupling_size_MHz": 399, "highest_NQR_line_MHz": 85.4}, "Nb": {"Vzz_1e21_V_per_m2": 5.05, "asymmetry": 0.0, "isotope": "93Nb", "quadrupole_coupling_size_MHz": 39.1, "highest_NQR_line_MHz": 6.52}, "Cu": {"Vzz_1e21_V_per_m2": -0.37, "asymmetry": 0.0, "Vzz_axis": "along c (towards a neighbouring Hf)", "isotope": "63Cu", "quadrupole_coupling_size_MHz": 1.95, "highest_NQR_line_MHz": 0.975}}}, "ground_state": {"method": "r²SCAN", "program": "dft", "energy_above_hull_meV_per_atom": 21, "magnetic_order": "none"}, "notes_on_the_results": {"notes": ["By Löwdin's projections, Cu's d orbitals hold 9.68 electrons, and dxy + dx²−y² − (dxz + dyz)/2 − dz² is +0.03, with z along the axis of Vzz. These counts move charge from anions to cations, so they compare only between sites with like neighbours, and to about 0.03 electron. A positive imbalance makes Vzz more positive, but uneven p orbitals, which aren't counted, often outweigh it.", "At Hf and Nb, a coarser mesh of k-points may change the gradient by up to a quarter, or by 0.04 × 10²¹ V/m² where it is small."]}, "run_times": {"this_property": ["r²SCAN single point with electric field gradients (6 atoms, 3,888 k-points): 18 s on 16 vCPUs (AMD EPYC).", "r²SCAN single point with electric field gradients (6 atoms, 1,800 k-points): 28 s on 4 vCPUs (AMD EPYC).", "r²SCAN single point (6 atoms, 864 k-points): 23 s on 4 vCPUs (AMD EPYC).", "Together these used 8.2 vCPU-minutes."]}}